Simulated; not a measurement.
{"formula": "RbKAs2P", "space_group": "Fmmm", "property": "refractive index and optical absorption", "method": {"name": "r²SCAN+rVV10 by independent particles, moved to HSE06's gap, without excitons, local fields, phonons or spin–orbit coupling", "program": "dft", "known_error": "In our tests on 54 crystals with direct gaps over 1.2 eV, it missed the refractive index measured below the gap by 3% on average, while Abbe numbers were about a quarter too high, and absorption near the edge was often only half the measured."}, "notes": ["Local fields, which are strong in a molecule or a molecular ion, would lower the index most along its bonds, and can halve the birefringence.", "Coordinates of k are in the reciprocal axes of the conventional cell."], "caution": "The crystal's structure or ground state is in some doubt; see the notes after the results.", "structure": {"cell": {"a": 8.987, "b": 9.807, "c": 14.336}, "sites": [["Rb", "8h", 0, 0.23, 0], ["K", "8f", 0.25, 0.25, 0.25], ["As", "16n", 0.2193, 0, 0.4164], ["P", "8i", 0, 0, 0.3368]], "relaxed_in": "r²SCAN+rVV10", "starting_structure": "a calculated one from the Open Quantum Materials Database"}, "values": {"refractive_index_at_long_wavelengths": 2.67, "electronic_permittivity": 7.29, "refractive_index_at_589_nm": 2.28, "refractive_index_at_589_nm_by_polarisation": {"along a": 2.49, "along b": 1.9, "along c": 2.44}, "birefringence_at_long_wavelengths": 0.92, "birefringence_at_589_nm": 0.587, "abbe_number": null, "onset_of_direct_absorption_at_1_per_μm_eV": 1.41, "onset_above_band_gap_eV": 0.44, "onset_of_direct_absorption_at_10_per_μm_eV": 1.57, "direct_absorption_at_589_nm_per_μm": 40, "efficiency_of_an_ideal_solar_cell_0.5_μm_thick_by_direct_absorption_percent": 21.1}, "ground_state": {"method": "r²SCAN+rVV10", "program": "dft", "energy_above_hull_meV_per_atom": 23, "magnetic_order": "none"}, "notes_on_the_results": {"notes": ["Every transition is moved up by 0.34 eV, which makes the least direct gap 0.98 eV, as in HSE06. That is also its band gap.", "The transition across r²SCAN+rVV10's least direct gap, at the zone-boundary point k = (0, 1, 0), is weak: its Kane energy 2|p|²/m is 0.06 eV, as a mean over polarisations (0.00 along a, 0.17 along b and 0.00 along c). The first transition at that point whose mean Kane energy is 1 eV or more lies 2.21 eV higher.", "Direct absorption that is under 1 per μm, but can still matter in a thick piece, begins at the least direct gap of 0.98 eV.", "Some polarisation reaches 1 per μm at 1.39 eV, and at 1.64 eV all of them do, a spread of 0.25 eV. By axis, it is first reached at 1.39 eV along a, 1.64 eV along b and 1.51 eV along c.", "Up to 8 eV, the mean ε₂, smoothed by 0.1 eV, has peaks of 10 at 2.0 eV, 6.5 at 3.7 eV and 8.5 at 5.6 eV.", "Light of 589 nm lies above the direct gap, so the index there is the real part of a complex one, which we haven't tested and which can change fast with the wavelength. The mean index doesn't rise from 656 nm to 486, where it is 3.17 and 1.75, so it has no Abbe number.", "The mean indices, the absorption, its onsets and the efficiency are from n and k averaged over the three principal polarisations, whose permittivities are the eigenvalues of the complex tensor. The electronic permittivity is the mean of those eigenvalues in the static limit, and so needn't be the mean index squared. At 589 nm the three polarisations have indices of 1.90, 2.44 and 2.49, and coefficients 4πk/λ of 8.0, 75 and 38 per μm. Where the polarisations differ much, a real film or powder can be far from their mean, depending on its grains' size and orientation. Strong transitions at lower photon energies push at least one polarisation's ε₁ near or below zero there. Local fields and those transitions' lifetimes would move and weaken that resonance, so the values at this wavelength are only rough.", "Sunlight (AM1.5G) offers 49.6 mA/cm² above the band gap of 0.98 eV, of which a film 500 nm thick on a mirror, with no reflection at its front, absorbs 33.9. With only the radiative loss of a perfect absorber with that gap, a film's efficiency would be 21.1%.", "The onsets share the error of HSE06's gap. In our tests on 27 semiconductors to which it gave under 1 eV, HSE06 missed the measured gap by 0.2 eV on average.", "The remaining notes are on the crystal's structure and ground state.", "At its size, the gap in r²SCAN+rVV10 is typically 20 to 40% too narrow, by our tests, and can be under half the real one."]}, "run_times": {"this_property": ["HSE06 single point with band energies (10 atoms, 45 k-points, bands at 5 k-points): 27 s on 16 vCPUs (Intel Xeon).", "r²SCAN+rVV10 single point with independent-particle optics (10 atoms, 128 k-points, 64-point k-mesh for the optics, 109 bands, k·p interpolation between the k-points): 1.8 min on 4 vCPUs (Intel Xeon).", "r²SCAN+rVV10 single point with independent-particle optics (10 atoms, 128 k-points, 1 k-point for the optics, 17 empty bands): 45 s on 4 vCPUs (Intel Xeon).", "Together these used 17 vCPU-minutes."]}}